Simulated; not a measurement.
{"formula": "Cd", "space_group": "P6_3/mmc", "property": "sound speeds, the Debye temperature, and rough estimates of the thermal conductivity", "method": {"name": "Christoffel's equation for sound, starting from the crystal as relaxed in vdW-DF2", "program": "VASP 6.6.1", "in_general": "The elastic constants, from strained cells in the ground state's own method, give the speeds and the Debye temperature. Cahill's model gives the conductivity of a glass, and Slack's formula a rough one for the crystal, with no scattering calculated and the anharmonicity guessed from Poisson's ratio. In our test on 51 measured crystals, with r²SCAN's elastic constants, Slack's was typically off by a factor of 2.6, either way. The ground state's own program gives the stresses. Our own scripts fit the elastic constants to them, and apply the published formulas."}, "caution": "Some of these results are doubtful; see the notes after them.", "values": {"longitudinal_sound_speed_of_a_polycrystal_in_km/s": null, "shear_sound_speed_of_a_polycrystal_in_km/s": null, "Debye_mean_of_the_sound_speeds_in_km/s": null, "highest_sound_speed_in_any_direction_in_km/s": null, "lowest_sound_speed_in_any_direction_in_km/s": null, "acoustic_impedance_of_a_polycrystal_in_MRayl": null, "Debye_temperature_from_the_elastic_constants_in_K": null, "least_lattice_thermal_conductivity_at_300_K_by_Cahill's_model_in_W/(m_K)": null, "lattice_thermal_conductivity_at_300_K_by_Slack's_formula_in_W/(m_K)": null}, "structure": {"cell": {"a": 3.362, "c": 6.056}, "sites": [["Cd", "2c", "1/3", "2/3", 0.25]], "relaxed_in": "vdW-DF2", "starting_structure": "a measured one from the Crystallography Open Database"}, "notes_on_the_results": {"notes": ["Sound, from the elastic constants by VASP's vdW-DF2: there are no speeds to give.", "Stiffness: a strain of about 2% moves atoms by up to 0.97 Å, too far for the stresses to be taken as linear in it, so there are no reliable elastic constants. The crystal is very soft along that motion, or unstable. Atoms of the site Cd move furthest, one of them roughly along [1−10], under the strain ε₁ = +0.5%, ε₂ = +1.5%, ε₄ = +1.5%, ε₅ = −2.6%, ε₆ = +1.7% (x along a and y in the plane of a and b).", "A linear fit to the stresses all the same gives, in GPa, C₁₁ = 6.9, C₁₂ = 12.6, C₁₃ = −8.8, C₃₃ = 12.0, C₄₄ = 1.2 (atoms relaxed under strains of about 2%, x along a and y in the plane of a and b). By those the crystal would be mechanically unstable. These numbers may be far off, and don't count as results."]}, "run_times": {"this_calculation": ["The learned potential PET-OMat, finite-difference Hessian to precondition DFT's relaxation, 4 runs (2 atoms): 1 to 8 s each on 4 vCPUs (Intel Xeon), summing to 18 s.", "VASP, vdW-DF2 relaxation in a fixed cell for the elastic constants, 4 runs (2 atoms, 8,064 k-points): from 58 s (1 step) to 37 min (12 steps) on 16 vCPUs, summing to 63 min.", "Together these used 17 vCPU-hours."]}}